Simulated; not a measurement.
{"formula": "Y2W2O9", "space_group": "P2_1/c", "property": "orbital make-up of the electronic states", "method": {"name": "r²SCAN, with Löwdin's projections of the states", "program": "our DFT code", "known_error": "In our tests on 61 crystals, our DFT code and VASP agreed within 0.05 eV on a centre and 1 point on a share nine times in ten, but another choice of orbitals often changes a share by 10 to 60% of itself, and typically moves a centre by 0.1 eV, or by 0.3 for an early metal's d and 0.7 for a metal's p."}, "notes": ["Our DFT code projects the states on free atoms' orbitals, made orthogonal by Löwdin's method, and our own script averages over energy, so counts and shares are approximate.", "A shell's centre is the mean energy of the middle 80% of its filled states, over all its element's atoms, and its marks are the means around their 10% and 90% points. Its count includes its share of the bonds, so a formally empty shell has one too.", "What a shell has below the lowest energy that is counted, as in the 2s bands of N, O and F, is left out, so its count can be short.", "Energies are from the valence-band top, and states are counted down to −12 eV. A shell may have gaps between its marks, so its centre is a mean and needn't be a level. Weight in a distant band can pull a mark far out, and the centre too.", "The shares of the highest filled and the lowest empty state are means over any states that are degenerate with them. Those within 0.3 eV can differ, since a flatter band nearby can outweigh that state.", "The rest of the states lies in shells that aren't named, such as most elements' outer s, or in no orbital, as between the atoms. Most metals' empty p shells aren't projected on, so their neighbours' counts and shares take in part of that weight.", "The d shell of Y is wide enough to take in part of the neighbours' states, so its weight in the filled states can be too high.", "These states are calculated without spin–orbit coupling, which would split W 5d.", "The remaining notes are on the crystal's structure and ground state.", "In a wide-gap oxide of Ti, V, Nb, Ta, Mo or W, the gap in r²SCAN is typically 0 to 15% below the measured edge of absorption, by our tests."], "values": {"filled_shells": {"Y 4d": {"electrons_per_atom": 1.1, "centre_eV": -3.08, "lower_mark_eV": -5.1, "upper_mark_eV": -1.0}, "W 5d": {"electrons_per_atom": 3.0, "centre_eV": -4.3, "lower_mark_eV": -5.4, "upper_mark_eV": -2.3}, "O 2p": {"electrons_per_atom": 4.8, "centre_eV": -2.42, "lower_mark_eV": -5.0, "upper_mark_eV": -0.6}}, "shares_within_0.3_eV_of_the_valence_band_top_percent": {"O 2p": 95, "Y 4d": 2, "W 5d": 2, "the rest": 1}, "shares_within_0.3_eV_of_the_conduction_band_bottom_percent": {"W 5d": 63, "O 2p": 25, "Y 4d": 7, "the rest": 4}, "shares_of_the_highest_filled_state_percent": {"O 2p": 96, "Y 4d": 1, "W 5d": 1, "the rest": 1}, "shares_of_the_lowest_empty_state_percent": {"W 5d": 59, "O 2p": 24, "Y 4d": 12, "the rest": 5}}, "structure": {"cell": {"a": 7.537, "b": 9.627, "c": 9.131, "beta": 108.05}, "sites": [["Y", "4e", 0.2069, 0.0482, 0.4306], ["Y", "4e", 0.2723, 0.0588, 0.8412], ["W", "4e", 0.0768, 0.7223, 0.4633], ["W", "4e", 0.436, 0.7441, 0.2674], ["O", "4e", -0.0022, 0.5916, 0.3175], ["O", "4e", 0.0537, 0.1038, 0.6077], ["O", "4e", 0.0941, 0.2046, 0.9319], ["O", "4e", 0.2358, 0.6336, 0.1455], ["O", "4e", 0.2482, 0.6819, 0.8665], ["O", "4e", 0.2745, 0.6197, 0.5814], ["O", "4e", 0.3923, 0.2114, 0.3351], ["O", "4e", 0.4372, 0.0931, 0.6536], ["O", "4e", 0.4891, 0.1125, 0.0884]], "relaxed_in": "r²SCAN", "starting_structure": "a calculated one from the Alexandria database"}, "ground_state": {"method": "r²SCAN", "program": "our DFT code", "energy_above_hull_meV_per_atom": 14, "magnetic_order": "none"}, "run_times": {"this_property": ["Our DFT code, r²SCAN single point with density of states (52 atoms, 36 k-points, 336-point k-mesh for the density of states): 3.9 min on 16 vCPUs (AMD EPYC)."]}}